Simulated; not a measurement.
{"formula": "Ca3SmSb3", "space_group": "Cc", "property": "Mössbauer parameters", "of": {"nucleus": "121Sb"}, "method": {"name": "r²SCAN+rVV10", "program": "our DFT code", "known_error": "In our tests its isomer shifts missed 16 measured ones by 0.5 mm/s on average, and its quadrupole couplings missed 83 measured ones of various elements, three of them Sb's, by 10% in the median."}, "notes": ["The parameters are for atoms at rest. Velocities are for the γ ray of 37.13 keV. The coupling is eQVzz, for the ground level's tabulated quadrupole moment Q of −543 mb (Stone, IAEA, INDC(NDS)-0833, 2021). A site's number counts its element's sites in the structure's order.", "The isomer shift is against InSb, from the density at the nucleus by a straight line that is fitted to the measured shifts of 16 sites. In our tests that line put InSb itself at +0.47 mm/s, and not at zero. How well it ranks similar crystals hasn't been tested. Any hyperfine field from the 4f moments of Sm is left out.", "Spin–orbit coupling is left out, which can move the gradients at and beside Sb. In our tests it moved some heavy elements' by next to nothing, and Bi's in Bi₂Se₃ by over half.", "The remaining notes are on the crystal's structure and ground state.", "Sm is calculated as trivalent, with its 4f electrons held in the core, so their moment and levels are left out. Its PAW file is pslibrary's, regenerated with an added f projector that was set by agreement with VASP.", "Sm's empty 4f level may really lie below the conduction band, and narrow the gap.", "Without spin–orbit coupling, a narrow gap in r²SCAN+rVV10 of a compound of Sb, Te, Hg or Tl can be too wide as well as too narrow.", "With spin–orbit coupling a gap in r²SCAN+rVV10 is usually too narrow, so it needn't be nearer the real one than the gap without.", "The ground state's values with spin–orbit coupling are our DFT code's without it, plus the changes that VASP finds in r²SCAN, since our DFT code can't add it with our PAW files that hold 4f electrons in the core."], "caution": "The crystal's structure or ground state is in some doubt; see the notes after the results.", "structure": {"cell": {"a": 9.426, "b": 13.261, "c": 8.18, "beta": 125.12}, "sites": [["Ca", "4a", 0, 0.0007, 0], ["Ca", "4a", 0.101, 0.2484, 0.2128], ["Ca", "4a", 0.3143, 0.1794, 0.8488], ["Sm", "4a", 0.0683, 0.4277, 0.854], ["Sb", "4a", 0.2439, 0.3784, 0.605], ["Sb", "4a", 0.3138, 0.0614, 0.4808], ["Sb", "4a", 0.4291, 0.311, 0.2253]], "relaxed_in": "r²SCAN+rVV10", "starting_structure": "a guess, made by putting other elements into another crystal's structure, and relaxing or resizing it with learned potentials"}, "values": {"sites": {"Sb1": {"isomer_shift_mm_per_s": 1.43, "quadrupole_coupling_mm_per_s": -3.1, "Vzz_1e21_V_per_m2": 7.08, "asymmetry": 0.58, "Vzz_axis": "at 85° to its shortest bond (to Sm)"}, "Sb2": {"isomer_shift_mm_per_s": 1.43, "quadrupole_coupling_mm_per_s": -3.07, "Vzz_1e21_V_per_m2": 7.0, "asymmetry": 0.05, "Vzz_axis": "at 87° to its shortest bond (to Sm)"}, "Sb3": {"isomer_shift_mm_per_s": 1.45, "quadrupole_coupling_mm_per_s": -2.97, "Vzz_1e21_V_per_m2": 6.78, "asymmetry": 0.04, "Vzz_axis": "at 79° to its shortest bond (to Ca)"}}, "mean_isomer_shift_mm_per_s": 1.44}, "ground_state": {"method": "r²SCAN+rVV10", "program": "our DFT code", "energy_above_hull_meV_per_atom": 0, "magnetic_order_without_4f_moments": "none"}, "notes_on_the_results": {"notes": ["By Löwdin's projections, Sb1's valence shell holds 1.56 s and 4.15 p electrons, of which the p orbital along the axis of Vzz holds 1.36 electrons, and the two across it 1.40 each on average; Sb2's valence shell holds 1.56 s and 4.14 p electrons, of which the p orbital along the axis of Vzz holds 1.37 electrons, and the two across it 1.38 each on average; Sb3's valence shell holds 1.57 s and 4.18 p electrons, of which the p orbital along the axis of Vzz holds 1.35 electrons, and the two across it 1.42 each on average. These counts move charge from anions to cations, so they compare only between sites with like neighbours, and to about 0.03 electron. In our tests an imbalance of under 0.2 electron followed the gradient poorly. In a few test crystals an s electron was worth about −19 mm/s of shift, and a p electron +1.", "The remaining notes are on the crystal's structure and ground state.", "The ground state's band edges weren't searched for again with spin–orbit coupling, so its gap with that may be too wide."]}, "run_times": {"this_property": ["Our DFT code, r²SCAN+rVV10 single point with electric field gradients (14 atoms, 96 k-points): 29 s on 16 vCPUs (Intel Xeon).", "Our DFT code, r²SCAN+rVV10 single point (14 atoms, 96 k-points): 47 s on 16 vCPUs (Intel Xeon).", "Together these used 20 vCPU-minutes."]}}